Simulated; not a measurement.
{"formula": "MgTeO4", "space_group": "P2/c", "property": "point defect", "of": {"defect": "interstitial Mg"}, "method": {"name": "DD-RSH-CAM supercell at one k-point, with the atoms held where r²SCAN left them after a search in PBEsol, and corrected for its size", "program": "VASP 6.6.1, with our DFT code for the band gap and the permittivities, and pydefect 0.10.1 for the correction"}, "notes": ["Charges from +2 to −2 were calculated, in a supercell of 96 atoms whose images lie 10.9 Å apart. There, at one mean-value k-point, away from Γ, VASP relaxed eleven defect structures with PBEsol, and then, with r²SCAN, the best at each charge that the defect held. A relaxation stops, often at its first step in the second functional, once it is predicted to gain under 4 meV more in the first or 8 meV in the second, and that gain is counted. One that runs out of steps may have up to 50 meV left. The size correction (after Kumagai and Oba) uses a static permittivity of 8.5 to 11.0 by axis.", "A charge more negative than 0 would be unusual for this defect, and isn't counted.", "Only its likeliest places were calculated, so a lower one may have been missed. Only the nearest neighbours are listed, so longer bonds may be left out.", "In our tests on nine oxides of Zn, Cd or main-group metals, DD-RSH-CAM's gap was always wider than the measured one, by 0.7 eV on average. So this gap may be too wide, and levels may lie nearer one edge or both than is given.", "The remaining notes are on the crystal's structure and ground state.", "The gap in r²SCAN is typically 20 to 30% too narrow, by our tests."], "caution": "Some of these results are doubtful; see the notes after them.", "structure": {"cell": {"a": 4.689, "b": 5.599, "c": 5.038, "beta": 93.11}, "sites": [["Mg", "2e", 0, 0.1525, 0.25], ["Te", "2f", 0.5, 0.6662, 0.25], ["O", "4g", 0.24, 0.1229, 0.5949], ["O", "4g", 0.2818, 0.395, 0.0665]], "relaxed_in": "r²SCAN", "starting_structure": "a calculated one from the Materials Project"}, "values": {"host_band_gap_eV": 5.33, "stable_charges": [2, 0], "further_charges_may_be_stable": true, "transition_levels": [{"charges": "+2/0", "above_valence_band_eV": 4.1, "below_conduction_band_eV": 1.23}]}, "ground_state": {"method": "r²SCAN", "program": "our DFT code", "energy_above_hull_meV_per_atom": 0, "magnetic_order": "none"}, "notes_on_the_results": {"notes": ["VASP then ran DD-RSH-CAM on five of the defect's structures and on the perfect cell, with the atoms held. Those are the states that were stable in r²SCAN or might become so, and the hybrid hasn't tested any other charge. The valence-band top is the perfect cell's highest level, moved by r²SCAN's step from its k-point to the true top, and the gap of 5.3 eV is DD-RSH-CAM's by our DFT code. These values leave out spin–orbit coupling, which hardly changes the ground state's gap. DD-RSH-CAM's share of exact exchange falls from 100% at short range to 28% at long range, which is the inverse of the crystal's electronic permittivity, and is half way between at 0.3 Å.", "The study in r²SCAN has these doubts. At a charge of −2, but for the move of the conduction-band bottom to HSE06's, electrons are bound hardly more deeply than in the perfect crystal, if at all, and may lie on the host. So that charge isn't counted. Whether a charge more negative than 0 is stable isn't known, since that turns on an energy that this method can't give. The hybrid ran only on its structures, so a level beside a charge of −2 isn't settled here either.", "As the Fermi level rises through the gap, the defect's charge seems to go from +2 to 0, then −2. (+2/0) lies 4.10 eV above the valence-band top and 1.23 eV below the conduction-band bottom. It takes more than one electron at once (negative U), and there the charge +1 lies 0.11 eV higher. (0/−2) isn't settled, and came out 4.85 eV above the valence-band top and 0.48 eV below the conduction-band bottom. It takes more than one electron at once (negative U), and there the charge −1 lies 0.16 eV higher.", "Counting from the valence-band top, the study from r²SCAN's energies, in HSE06's gap of 3.6 eV, has (+2/0) at 2.80 eV; (0/−2) at 3.56 eV. That puts (+2/0) 0.81 eV and (0/−2) 0.05 eV below HSE06's conduction-band bottom. Not all of that study's levels are settled.", "At a charge of +2, it has 6 O at 2.00 Å. At a charge of 0, it has 6 O at 1.97 to 2.09 Å. At a charge of −2, it has 6 O at 2.03 to 2.06 Å.", "At a charge of +2 at least one starting structure didn't settle, or rearranged the whole cell, and is left out. At a charge of −2 the defect has more electrons than its kind usually holds. The extra electrons may be trapped on the host's atoms beside it, and no run shows whether they would be lower if trapped far away."], "on_the_method": {"known_error": "This sort of defect wasn't checked systematically, but donors' levels deeper than 0.1 eV were 0.4 eV from measured ones on average, and anion vacancies' 0.2 eV."}}, "run_times": {"this_property": ["Our DFT code, r²SCAN DFPT permittivity and Born charges with their ground state (12 atoms, 108 k-points, further k-points of its own for the field's response): 20 s on 4 vCPUs (AMD EPYC 9R45).", "Our DFT code, RPA@r²SCAN dielectric matrix at one q-point with its ground state (12 atoms, 4 k-points, 1,185 empty bands, 150 eV screening cutoff): 18 s on 16 vCPUs (Intel Xeon).", "Our DFT code, DD-RSH-CAM single point (12 atoms, 72 k-points): 37 s on 16 vCPUs (AMD EPYC).", "Our DFT code, DD-RSH-CAM's screened stand-in single point with band energies (12 atoms, 72 k-points, bands at 1 k-point): 34 s on 16 vCPUs (Intel Xeon).", "Our DFT code, r²SCAN single point (12 atoms, 72 k-points): 8 s on 4 vCPUs (Intel Xeon Platinum 8488C).", "Our DFT code, HSE06 single point with band energies (12 atoms, 72 k-points, bands at 1 k-point): 50 s on 16 vCPUs (Intel Xeon).", "Our DFT code, r²SCAN single point with band energies (12 atoms, 160 k-points, bands at 4 k-points): 12 s on 4 vCPUs (Intel Xeon).", "Our DFT code, r²SCAN DFPT Γ-point phonons, permittivity and Born charges with their ground state (12 atoms, 108 k-points, further k-points of its own for the field's response): 76 s on 4 vCPUs (AMD EPYC).", "pydefect, finite-size charge corrections, 16 runs: 2 to 4 s each on 4 vCPUs, summing to 42 s.", "Its runs, timed or not, include those on the perfect crystal, and the semilocal search for the defect's structures."]}}